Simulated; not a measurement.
{"formula": "MnSb2Te4", "space_group": "C2/m", "property": "electric field gradients and quadrupole couplings", "method": {"name": "r²SCAN+rVV10", "program": "dft", "known_error": "In our tests on 74 crystals, none a known magnet or with a U, 83 quadrupole couplings lay typically 10% from the measured ones, but small ones can be far off, and in four salts with nearly degenerate d orbitals Fe's Mössbauer splittings were mostly 1.6 to 3 times too large."}, "notes": ["The gradients are for atoms at rest. Vzz is the tensor's principal value of largest size. A coupling is the size of eQVzz/h, for the isotope's tabulated quadrupole moment Q (Stone, IAEA, INDC(NDS)-0833, 2021). A site's number counts its element's sites in the structure's order.", "Spin–orbit coupling is left out, which can move the gradients at and beside Sb and Te. In our tests it moved some heavy elements' by next to nothing, and Bi's in Bi₂Se₃ by over half.", "The gradients are those of the magnetic state, whose order, uneven filling of the orbitals or slight distortion can give a site a gradient or an asymmetry that the structure's symmetry forbids. Where it makes a site's atoms differ, the largest is given. An NQR line leaves out the hyperfine field of that order, which would split it.", "The remaining notes are on the crystal's structure and ground state.", "Without a U, the gap in r²SCAN+rVV10 of a compound with moments on an open d shell can be several times too narrow.", "r²SCAN+rVV10 can choose the wrong magnetic order, or give one to a crystal that really has none."], "caution": "The crystal's structure or ground state is in some doubt; see the notes after the results.", "structure": {"cell": {"a": 14.109, "b": 4.247, "c": 16.138, "beta": 115.37}, "sites": [["Mn", "2a", 0, 0, 0], ["Mn", "2d", 0, 0.5, 0.5], ["Sb", "4i", 0.1507, 0, 0.3789], ["Sb", "4i", 0.2229, 0, 0.8666], ["Te", "4i", 0.1571, 0, 0.5601], ["Te", "4i", 0.1601, 0, 0.1777], ["Te", "4i", 0.3866, 0, 0.0476], ["Te", "4i", 0.4906, 0, 0.3187]], "relaxed_in": "r²SCAN+rVV10", "starting_structure": "a guess, made by putting other elements into another crystal's structure, and relaxing or resizing it with learned potentials"}, "values": {"sites": {"Mn1": {"Vzz_1e21_V_per_m2": -3.77, "asymmetry": 0.05, "isotope": "55Mn", "quadrupole_coupling_size_MHz": 30.1, "highest_NQR_line_MHz": 9.01}, "Mn2": {"Vzz_1e21_V_per_m2": -1.97, "asymmetry": 0.05, "isotope": "55Mn", "quadrupole_coupling_size_MHz": 15.8, "highest_NQR_line_MHz": 4.72}, "Sb1": {"Vzz_1e21_V_per_m2": -3.14, "asymmetry": 0.25, "Vzz_axis": "at 46° to its shortest bond (to Te)", "isotope": "121Sb", "quadrupole_coupling_size_MHz": 41.3, "highest_NQR_line_MHz": 12.2}, "Sb2": {"Vzz_1e21_V_per_m2": -12.9, "asymmetry": 0.08, "Vzz_axis": "at 20° to its shortest bond (to Te)", "isotope": "121Sb", "quadrupole_coupling_size_MHz": 169, "highest_NQR_line_MHz": 50.7}, "Te1": {"Vzz_1e21_V_per_m2": 20.2, "asymmetry": 0.45}, "Te2": {"Vzz_1e21_V_per_m2": -28.0, "asymmetry": 0.05}, "Te3": {"Vzz_1e21_V_per_m2": 32.7, "asymmetry": 0.29}, "Te4": {"Vzz_1e21_V_per_m2": -30.2, "asymmetry": 0.23}}}, "ground_state": {"method": "r²SCAN+rVV10", "program": "dft", "energy_above_hull_meV_per_atom": 15, "magnetic_order": "antiferromagnetic"}, "notes_on_the_results": {"notes": ["By Löwdin's projections, Sb1's p orbital along the axis of Vzz holds 0.93 electrons, and the two across it 0.90 each on average; Sb2's p orbital along the axis of Vzz holds 0.99 electrons, and the two across it 0.89 each on average. These counts move charge from anions to cations, so they compare only between sites with like neighbours, and to about 0.03 electron. In our tests an imbalance of under 0.2 electron followed the gradient poorly.", "The remaining notes are on the crystal's structure and ground state.", "Another structure of this formula, one built by analogy in space group R-3m, lies 7 meV per atom below the crystal."]}, "run_times": {"this_property": ["r²SCAN+rVV10 single point with electric field gradients (28 atoms, 60 k-points, spin-polarised): 2.1 min on 16 vCPUs (AMD EPYC).", "r²SCAN+rVV10 single point (28 atoms, 60 k-points, spin-polarised): 3.0 min on 16 vCPUs (AMD EPYC).", "Together these used 82 vCPU-minutes."]}}